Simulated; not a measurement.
{"reaction": "Al(tfac)3 → Al(tfac)2 + tfac", "what": "Loss of tfac from tris(trifluoroacetylacetonato)aluminium as a radical, in the gas", "ligands": {"tfac": "trifluoroacetylacetonato"}, "about": "Each species is calculated as one uncharged molecule in vacuum, in its lowest form found, whatever its form in a real solid, liquid or vapour. Molecules are chosen to fill series, and some have never been made.", "series": ["Loss of tfac from M(tfac)3 as a radical, in the gas", "Loss of X from AlX3 as a radical, in the gas"], "method": {"program": "The DFT code, in Gaussian basis sets, with all electrons and scalar relativity (X2C).", "structures": "Shapes, conformers and spins were searched with the learned potential OrbMol-v2. The lowest few of each spin were then relaxed in PBE0-D3(BJ), which also gave the harmonic vibrations. That used x2c-TZVPPall on C and H, and the energies' basis on other atoms.", "energies": "Single points on those structures, each with a search for lower electronic states, in x2c-TZVPPall (quadruple zeta from K on) with added diffuse functions, and with no counterpoise correction. Open shells are unrestricted, and so is a singlet where that lowers it. Each species has the spin that is lowest in ωB97M-V, which is the main method. ωB97M(2) is a double hybrid.", "thermal_terms": "An ideal gas at 1 bar, of rigid rotors with PBE0-D3(BJ)'s unscaled harmonic vibrations. The entropy of modes under about 100 cm⁻¹ is damped by Grimme's formula. Only one conformer counts, so entropies and free energies of floppy molecules are rough. All the methods share these terms, and the spin–orbit shift.", "charges_and_bond_orders": "Intrinsic charges and spin populations come from the DFT code's own form of intrinsic atomic orbitals, and bond orders are Wiberg–Mayer indices in similar orbitals.", "spin_orbit_coupling": "Only degenerate radicals' first-order lowering is counted, from their PBE0 orbitals, or for a free atom from the DFT code's built-in PBE atom."}, "check_against_measurements": "This reaction counts as unchecked, as the check had too few cases like it. On 36 measured main-group bond enthalpies (nearly all to H, halogens or alkyls, and none of them to Ga or In), ωB97M-V is off by a mean of 10 kJ/mol (3.1%), and passes the marks that were set beforehand.", "check_of_the_search": "Of 139 random reactions that were searched again, with 2.5 times the effort and other random starts, 0 of 263 species and 2 of 32 saddles came out over 4 kJ/mol lower. The largest fall in a barrier was 41 kJ/mol (13%). The reaction enthalpies moved by a mean of 0.1 kJ/mol (0.04%). That leaves out 1 whose repeat hadn't ended.", "doubts": ["Some of these results are doubtful; see the notes after them."], "products_less_reactants": {"enthalpy_at_298_K_kJ_per_mol": {"ωB97M-V": 465.1, "PBE0-D3(BJ)": 403.1, "r²SCAN-D4": 394.3, "ωB97M(2)": 464.3}, "agreement": "The 4 values agree on its sign. They span 71 kJ/mol, or 15% of ωB97M-V's.", "its_parts_kJ_per_mol": {"ωB97M-V electronic energy": 483.0, "spin–orbit shift": 0.0, "PBE0-D3(BJ) zero-point energy": -18.3, "heating to 298 K": 0.4}, "PBE0-D3(BJ)_entropy_at_298_K_J_per_mol_K": 218, "ωB97M-V_Gibbs_energy_at_1_bar_kJ_per_mol": {"298 K": 400, "500 K": 352, "700 K": 304}, "D3(BJ)_dispersion's_part_of_PBE0's_value_kJ_per_mol": 25.8}, "the_broken_bond_in_PBE0-D3(BJ)": {"ligand": "tfac", "binds": "by 2 of its 2 possible donor atoms", "distances_Å": {"Al–O": [1.884, 1.887]}, "sum_of_those_bonds'_orders": 0.84, "ligand's_intrinsic_charge_e": -0.44, "ligand's_Bader_charge_e": -0.86, "electronic_energy_to_part_the_unrelaxed_fragments_kJ_per_mol": 632, "their_relaxation_afterwards_kJ_per_mol": {"the rest": -158, "the ligand": -54}}, "ceilings_on_the_rate": {"method": "A rough ceiling, as no path was searched: the equilibrium constant, times the rate at which the two products would rejoin if every collision of hard spheres 5 Å across did so, and at most kT/h. A barrier to rejoining, a change of spin or the need to line up makes the real rate lower, perhaps by powers of ten. It's the forward rate alone, in the high-pressure limit, so a small molecule at a reactor's pressure can be far slower, and a surface far faster. The rates aren't checked against measurements, and an error of 10 kJ/mol changes one 8-fold at 300 °C. The methods share their entropies, whose error can be tenfold too, and isn't in the spread.", "200 °C": {"log10_of_the_rate_per_s": {"ωB97M-V": -30.0, "PBE0-D3(BJ)": -23.2, "r²SCAN-D4": -22.2, "ωB97M(2)": -29.9}, "spread_across_methods_in_powers_of_ten": 7.8, "in_ωB97M-V": {"set_by": "the products' parting", "ΔH_kJ_per_mol": 464, "log10_of_the_prefactor_of_exp(−ΔH/RT)_per_s": 21.2}}, "300 °C": {"log10_of_the_rate_per_s": {"ωB97M-V": -20.9, "PBE0-D3(BJ)": -15.3, "r²SCAN-D4": -14.5, "ωB97M(2)": -20.9}, "spread_across_methods_in_powers_of_ten": 6.5, "in_ωB97M-V": {"set_by": "the products' parting", "ΔH_kJ_per_mol": 463, "log10_of_the_prefactor_of_exp(−ΔH/RT)_per_s": 21.3}}, "400 °C": {"log10_of_the_rate_per_s": {"ωB97M-V": -14.6, "PBE0-D3(BJ)": -9.8, "r²SCAN-D4": -9.1, "ωB97M(2)": -14.5}, "spread_across_methods_in_powers_of_ten": 5.5, "in_ωB97M-V": {"set_by": "the products' parting", "ΔH_kJ_per_mol": 463, "log10_of_the_prefactor_of_exp(−ΔH/RT)_per_s": 21.3}}}, "species": [{"species": "Al(tfac)3", "name": "tris(trifluoroacetylacetonato)aluminium", "formula": "C15H12AlF9O6", "spin": "singlet", "starts_relaxed": {"by the learned potential": 32, "by DFT, until clearly higher": 2}, "in_PBE0-D3(BJ)": {"bonds_to_the_centre": [{"ligand": "tfac", "count": 3, "binds": "by 2 of its 2 possible donor atoms", "distances_Å": {"Al–O": [1.881, 1.888]}, "sum_of_those_bonds'_orders": 0.84, "ligand's_intrinsic_charge_e": -0.44}], "angles_degrees": {"O–Al–O": [89, 90, 91, 92, 179]}, "centre's_charge_e": {"intrinsic": 1.32, "Bader": 2.6}, "dipole_moment_D": 3.73, "highest_filled_level_eV": -7.4, "orbital_gap_eV": 5.07, "zero_point_energy_kJ_per_mol": 718.7, "entropy_at_298_K_J_per_mol_K": 818, "strongest_harmonic_infrared_bands_[cm⁻¹,km/mol]": [[1223, 560], [1252, 590], [1352, 920], [1599, 907], [1688, 1685]], "atoms_Å": "Al 0.000 0.000 0.000; F 2.424 -3.598 1.098; C 1.165 -3.697 1.530; F 1.160 -3.450 2.841; F 0.771 -4.960 1.351; C 0.276 -2.690 0.794; O 0.647 -1.496 0.952; C -0.804 -3.141 0.065; C -1.669 -2.235 -0.575; C -2.871 -2.735 -1.303; O -1.496 -0.987 -0.571; H -1.008 -4.198 0.014; H -3.756 -2.214 -0.934; H -2.767 -2.480 -2.360; H -3.003 -3.810 -1.201; F 1.975 -0.829 -4.077; C 2.608 -1.280 -2.994; F 2.317 -2.576 -2.858; F 3.921 -1.180 -3.216; C 2.159 -0.510 -1.749; O 0.920 -0.597 -1.536; C 3.090 0.179 -1.002; C 2.703 0.917 0.131; C 3.715 1.705 0.892; O 1.519 0.963 0.561; H 4.124 0.174 -1.305; H 3.769 1.313 1.910; H 3.380 2.741 0.963; H 4.702 1.667 0.436; F -2.247 3.033 -2.586; C -1.556 3.541 -1.567; F -2.249 4.572 -1.077; F -0.405 4.017 -2.045; C -1.285 2.460 -0.515; O -0.624 1.488 -0.965; C -1.763 2.627 0.768; C -1.547 1.644 1.750; C -2.085 1.833 3.129; O -0.907 0.580 1.540; H -2.321 3.514 1.018; H -2.685 0.962 3.400; H -2.682 2.737 3.223; H -1.248 1.874 3.828"}}, {"species": "Al(tfac)2", "name": "bis(trifluoroacetylacetonato)aluminium", "formula": "C10H8AlF6O4", "spin": "doublet", "⟨S²⟩_in_ωB97M-V": 0.773, "starts_relaxed": {"by the learned potential": 32, "by DFT, until clearly higher": 3}, "in_PBE0-D3(BJ)": {"bonds_to_the_centre": [{"ligand": "tfac", "count": 2, "binds": "by 2 of its 2 possible donor atoms", "distances_Å": {"Al–O": [1.749, 1.75]}, "sum_of_those_bonds'_orders": 1.14, "ligand's_intrinsic_charge_e": -0.76}], "angles_degrees": {"O–Al–O": [102, 113, 114]}, "centre's_charge_e": {"intrinsic": 1.52, "Bader": 2.56}, "centre's_intrinsic_spin_population": 0.0, "dipole_moment_D": 4.34, "highest_filled_level_eV": -4.43, "orbital_gap_eV": 1.13, "zero_point_energy_kJ_per_mol": 473.7, "entropy_at_298_K_J_per_mol_K": 620, "strongest_harmonic_infrared_bands_[cm⁻¹,km/mol]": [[260, 1241], [652, 2924], [885, 1059], [1183, 1227], [1261, 3352]], "atoms_Å": "Al 0.000 0.000 0.000; F 1.013 1.062 -4.192; C 1.795 1.583 -3.240; F 3.051 1.572 -3.695; F 1.431 2.861 -3.085; C 1.654 0.820 -1.945; O 0.431 0.818 -1.486; C 2.739 0.207 -1.348; C 2.661 -0.504 -0.151; C 3.846 -1.153 0.461; O 1.542 -0.647 0.513; H 3.698 0.283 -1.836; H 4.006 -0.757 1.468; H 3.665 -2.226 0.570; H 4.745 -0.999 -0.132; F -3.568 -2.363 -1.192; C -3.279 -2.338 0.114; F -4.432 -2.275 0.784; F -2.699 -3.507 0.412; C -2.366 -1.182 0.445; O -1.232 -1.226 -0.204; C -2.738 -0.207 1.350; C -1.929 0.876 1.694; C -2.362 1.907 2.668; O -0.737 1.057 1.183; H -3.707 -0.288 1.815; H -2.356 2.891 2.191; H -3.356 1.705 3.060; H -1.650 1.955 3.496"}}, {"species": "tfac", "name": "the neutral radical of the trifluoroacetylacetonato ligand", "formula": "C5H4F3O2", "smiles": "CC(=O)C=C([O])C(F)(F)F", "spin": "doublet", "⟨S²⟩_in_ωB97M-V": 0.773}], "notes_on_the_results": {"doubts": ["The DFT code warned of Al(tfac)2 in ωB97M-V (changed spin), so that method's value is less sure.", "The DFT code warned of Al(tfac)2 in ωB97M(2) (changed spin), so that method's value is less sure.", "The DFT code warned of Al(tfac)2 in r²SCAN-D4 (changed spin), so that method's value is less sure."]}, "run_times": ["search over shapes, conformers and spins, with the learned potential OrbMol-v2, 3 runs (14 to 43 atoms): 53 to 719 s each on 4 vCPUs (AMD EPYC).", "PBE0-D3(BJ) relaxations and vibrations, in the DFT code (43 atoms): 1,354 s on 32 vCPUs (AMD EPYC).", "single points in four functionals, with PBE0's charges and bond orders, in the DFT code (43 atoms): 346 s on 32 vCPUs (AMD EPYC).", "PBE0-D3(BJ) relaxations and vibrations, in the DFT code (29 atoms): 1,305 s on 16 vCPUs (AMD EPYC).", "single points in four functionals, with PBE0's charges and bond orders, in the DFT code (29 atoms): 339 s on 16 vCPUs (AMD EPYC).", "PBE0-D3(BJ) relaxations and vibrations, in the DFT code (14 atoms): 89 s on 8 vCPUs (AMD EPYC).", "single points in four functionals, with PBE0's charges and bond orders, in the DFT code (14 atoms): 87 s on 8 vCPUs (AMD EPYC).", "PBE0-D3(BJ) single points of the two unrelaxed fragments, in the DFT code (29 atoms): 39 s on 16 vCPUs (AMD EPYC)."]}